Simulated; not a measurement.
{"formula": "CaBi2Ta2O9", "space_group": "Cmc2_1", "property": "spin–orbit splittings at the band edges", "method": {"name": "r²SCAN with spin–orbit coupling", "program": "dft", "known_error": "In our tests on 11 semiconductors with no atom heavier than tellurium, r²SCAN's split-off energies were typically 5% under the measured ones (in Carrier and Wei, arXiv:cond-mat/0403409), while its gaps are usually too narrow, and its spin splittings have had only one test against measurement (Sakano et al., arXiv:1205.3005)."}, "notes": ["The bands, and so the gap, were made self-consistent with spin–orbit coupling, with no atom moved.", "Coordinates of k are in the reciprocal axes of the conventional cell.", "The remaining notes are on the crystal's structure and ground state.", "With spin–orbit coupling a gap in r²SCAN is usually too narrow, so it needn't be nearer the real one than the gap without."], "caution": "The crystal's structure or ground state is in some doubt; see the notes after the results.", "values": {"r²SCAN_gap_without_the_coupling_eV": 3.45, "r²SCAN_gap_with_the_coupling_eV": 3.3, "valence_top_at": "near k = (0.08, 0.47, 0.4)", "conduction_bottom_at": "near k = (0.96, 0.04, 0)", "valence_spin_splitting_meV": 8, "conduction_spin_splitting_meV": 48, "conduction_spin_splitting_coefficient_α_eV_Å": 0.52}, "structure": {"cell": {"a": 25.101, "b": 5.435, "c": 5.491}, "sites": [["Ca", "4a", 0, 0.2447, 0], ["Bi", "8b", 0.1989, 0.2213, 0.0418], ["Ta", "8b", 0.0815, 0.2525, 0.4659], ["O", "4a", 0, 0.3274, 0.4297], ["O", "8b", 0.0615, 0.0371, 0.7342], ["O", "8b", 0.0858, 0.4483, 0.1515], ["O", "8b", 0.1543, 0.1722, 0.4522], ["O", "8b", 0.251, 0.484, 0.2635]], "relaxed_in": "r²SCAN", "starting_structure": "a measured one from the Crystallography Open Database"}, "ground_state": {"method": "r²SCAN", "program": "dft", "energy_above_hull_meV_per_atom": 0, "magnetic_order": "none"}, "notes_on_the_results": {"notes": ["Without the coupling, neither edge is a threefold level that lies clear of the other bands, so no split-off energy is given.", "Spins at the valence edge: the band's two branches lie 7.7 meV apart. The edge lies 0.156 Å⁻¹ from the zone-boundary point k = (0.5, 0.5, 0.5), where time reversal makes them meet, and 24 meV higher than the band there. That is more than the splitting, so the edge has been moved by something else, and no linear coefficient describes it.", "Spins at the conduction edge: the band's two branches lie 48 meV apart. The edge lies 0.049 Å⁻¹ from the zone-boundary point k = (1, 0, 0), where time reversal makes them meet, and 13 meV lower than the band there. Near that point they part by 2αk, with a linear coefficient α of 0.52 eV Å along [0 1 0], 0.17 along [1 0 0], and next to nothing at right angles to both. The spins turn the opposite way to k as k goes round the point, in Dresselhaus's pattern. Their component along any one axis makes up at most 64% of their squared length, with each direction of k weighted by its splitting squared. Rashba's pattern makes up 2% of the spins' squared length, with the same weights.", "The remaining notes are on the crystal's structure and ground state.", "Learned potentials relaxed some other structures of this formula and put them higher, and DFT didn't calculate them, so one may still be lower.", "Without spin–orbit coupling, a wide gap in r²SCAN of an oxide of Bi is typically within about 10% of the measured edge of absorption."]}, "run_times": {"this_property": ["r²SCAN+SOC single point with band energies (28 atoms, 36 k-points, with a search for the band edges over many further k-points): 2.3 min on 16 vCPUs (AMD EPYC)."]}}